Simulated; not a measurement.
{"title": "Infrared bands before and after a step. Ligand's swap with surface hydrogen, on Si(100)-(2×1), with one H on each dimer atom: CoCp₂ swaps Cp for the hydrogen of Si–H", "sort": "ligand's swap with surface hydrogen", "process": "Steps of this sort occur in area-selective deposition. These molecules and this surface are one of many combinations that were calculated for comparison, and need not be a working process.", "equation": "Si–H* + CoCp₂ → Si–C₅H₅* + CoH(C₅H₅)", "notation": "A star marks what is bound to the surface. Cp is cyclopentadienyl.", "surface": "Si(100)-(2×1), with one H on each dimer atom", "molecules": ["CoCp₂, bis(cyclopentadienyl)cobalt"], "series": [{"series": "on Si(100)-(2×1), with one H on each dimer atom: M(C₅H₅)₂ swaps Cp for the hydrogen of Si–H", "what_changes": "the central atom M", "here": "Co"}], "method": {"structures": "The slab was cut from the bulk crystal, with 7 atomic layers and an H-capped back. The lowest 2 layers and their H are held. The cell has r²SCAN+rVV10's own lattice constants. This is the flat monohydride, whereas a wafer that was last cleaned in HF is rougher and richer in H. A learned potential (or in a few steps a rule) proposed the step's product, and r²SCAN+rVV10 in our DFT code relaxed it and the surface before the step. Lower forms may exist. The periodic cell is 10.87 by 10.87 Å at 90°, with about 10 Å of vacuum along z. For this record each method relaxed all but the 32 held atoms again, in that same cell, by our quasi-Newton optimiser on VASP's forces, to 0.015 eV/Å unless a doubt says otherwise.", "dft": "Plane-wave PAW DFT in VASP 6.6.1, with a cutoff of 520 eV, a 2×2 mesh of k-points shifted from Γ by 0.5 and 0.5 of a step, Gaussian smearing of 0.01 eV, a dipole correction, and no spin unless a note says so. A value is r²SCAN+rVV10's unless it names another method.", "vibrations": "Each method's force constants are from central differences of its forces, at ±0.03 Å, or ±0.015 Å for an H on C, N, O, F or another H. Only the atoms whose positions are listed move: the added and the reacting groups, some other groups whose bond to H the step stretches, shortens or turns, and some of the atoms that hold them. The others are held in place, and atoms that a translation of the slab relates share their constants.", "bands": "A band gathers nearby modes with one assignment, and gives their summed intensity and their mean wavenumber, weighted by the intensities of r²SCAN+rVV10's modes. Another method's modes, and those with every moving H replaced by D, are matched by overlap, and left out where that is poor. Modes under 300 cm⁻¹ aren't given, nor the slab's own, nor most that are dark because like groups move out of phase. A band's coupling is the kinetic energy that the held neighbours would have as free masses, as a share of its own. It's stated from 4%, where the band is less sure, and the band is left out from 8%, or from 30% for a ligand's own motion. Some that are given still lie among the slab's own phonons, and would mix with them.", "assignments": "Our code makes the assignments, by each bond's share of the potential energy and the bends' kinetic energies. Shares are rough for bends, and for bonds in a ring or a bridge, so a name with a share under half is unsure too. “On” lists a group's bonded neighbours, and a dash says nothing of a bond's order. A skeletal bend changes the directions of the named atom's bonds to heavy atoms. Its share is scaled down above 1100 cm⁻¹, where such motion is mostly recoil. A force constant is the Cartesian one between the bond's two atoms, along the bond, and not a valence one.", "intensities": "An intensity is the usual double-harmonic one, per mole of cells, for only the named directions of the field. The normal one is from the slope of the whole cell's dipole, so it includes the slab's screening, and is that for a field in the vacuum. That slope is found from the forces in fields of ±0.1 V/Å. The in-plane one sums both directions, from PBEsol's Born charges by perturbation theory, with no dipole correction. These are rough on so few k-points, and what their sum misses zero by is taken off the slab's own heavy atoms. ", "anharmonicity": "“With anharmonicity” is an estimate for stretches of H, which takes each bond as a Morse oscillator whose exponent is from DFT's forces at ±0.06 Å, with one exponent for all of a carbon's H. It's rough for hydrogen-bonded groups."}, "known_errors": ["Against 31 measured bands of groups on semiconductors, r²SCAN+rVV10's wavenumbers (with anharmonicity for stretches of H, and otherwise harmonic) are a median 0.6% off, or 12 cm⁻¹, with 12 too high. 30 are within 6%, and the worst is 7% off. Of 23 differences of 20 cm⁻¹ or more between like bands, 23 have the right sign, and their median error is 30%. That passed our marks, which were a median of 2.5%, nine in ten within 6%, four signs in five, and differences to 50%.", "Intensities weren't checked on surfaces. In 21 measured bands of 8 small gases, r²SCAN+rVV10's are a median 18% off, and lie between 0.7 and 1.6 times the measured ones, which are themselves unsure by 10 to 20%.", "On 10 structures, letting one more shell of atoms move moved the bands above 1200 cm⁻¹ by a median of under 0.1% (at most 0.9%), and moved or split the lower ones by a median 0.7% (at most 7.4%). The former's intensities of over 10 km/mol changed by a median of under 1% (at most 87%).", "On 10 structures, a cutoff of 800 eV with finer grids (or on a metal a finer k-mesh and semicore shells) moved the bands above 1200 cm⁻¹ by a median 0.4% (at most 0.9%), and moved or split the lower ones by a median 0.2% (at most 2.1%). The former's intensities of over 10 km/mol changed by a median 3% (at most 25%).", "Wavenumbers are unscaled, and are for this one structure at rest, with its periodic images moving in phase. Overtones, Fermi resonances, line widths, temperature, other conformers and sites, and coupling to groups that are held are all left out."], "before_the_step": {"moving_atoms": "Si₃H₃", "modes_given": "9 of 18", "bands": [{"assignment": "Si–H stretch of SiH on three Si", "at": "Si52 Si55 Si56", "modes": 3, "harmonic_per_cm": {"r²SCAN+rVV10": 2157, "rev-vdW-DF2": 2081, "PBEsol": 2096}, "with_anharmonicity_per_cm": 2076, "harmonic_with_D_per_cm": 1551, "bond_Å": {"r²SCAN+rVV10": 1.493, "rev-vdW-DF2": 1.505, "PBEsol": 1.506}, "force_constant_eV_per_Å2": 16.1}, {"assignment": "bend of SiH on three Si", "at": "Si52 Si55 Si56", "modes": 6, "harmonic_per_cm": {"r²SCAN+rVV10": 617, "rev-vdW-DF2": 591, "PBEsol": 582}, "range_per_cm": [610, 625], "harmonic_with_D_per_cm": 456, "normal_intensity_km_per_mol": {"r²SCAN+rVV10": 0.7, "rev-vdW-DF2": 0.7, "PBEsol": 0.4}}], "agreement": "rev-vdW-DF2's wavenumbers lie a mean 3.9% below r²SCAN+rVV10's. PBEsol's wavenumbers lie a mean 4.3% below r²SCAN+rVV10's.", "positions_Å": "Si52 4.93 3.23 13.69; Si55 -2.21 -0.51 13.69; Si56 0.51 2.21 13.69; H76 5.31 2.85 15.09; H79 -2.59 -0.13 15.09; H80 0.13 2.59 15.09"}, "after_the_step": {"moving_atoms": "Si₃C₅H₇", "modes_given": "31 of 45", "bands": [{"assignment": "C–H stretch of CH on two C", "at": "C93 C94 C95 C96", "modes": 4, "harmonic_per_cm": {"r²SCAN+rVV10": 3197, "rev-vdW-DF2": 3116, "PBEsol": 3122}, "range_per_cm": [3182, 3212], "with_anharmonicity_per_cm": 3071, "harmonic_with_D_per_cm": 2368, "normal_intensity_km_per_mol": {"r²SCAN+rVV10": 1.7, "rev-vdW-DF2": 1.3, "PBEsol": 1.0}, "in_plane_intensity_km_per_mol": {"PBEsol": 19}, "bond_Å": {"r²SCAN+rVV10": 1.083, "rev-vdW-DF2": 1.091, "PBEsol": 1.093}, "force_constant_eV_per_Å2": 33.1}, {"assignment": "C–H stretch of CH on two C and Si", "at": "C92", "modes": 1, "harmonic_per_cm": {"r²SCAN+rVV10": 3042, "rev-vdW-DF2": 2961, "PBEsol": 2982}, "with_anharmonicity_per_cm": 2912, "harmonic_with_D_per_cm": 2238, "normal_intensity_km_per_mol": {"r²SCAN+rVV10": 0.2, "rev-vdW-DF2": 0.2, "PBEsol": 0.3}, "in_plane_intensity_km_per_mol": {"PBEsol": 6.4}, "bond_Å": {"r²SCAN+rVV10": 1.097, "rev-vdW-DF2": 1.105, "PBEsol": 1.106}, "force_constant_eV_per_Å2": 29.5}, {"assignment": "Si–H stretch of SiH on three Si", "at": "Si52 Si56", "modes": 2, "harmonic_per_cm": {"r²SCAN+rVV10": 2187, "rev-vdW-DF2": 2113, "PBEsol": 2112}, "range_per_cm": [2179, 2200], "with_anharmonicity_per_cm": 2108, "harmonic_with_D_per_cm": 1573, "bond_Å": {"r²SCAN+rVV10": 1.488, "rev-vdW-DF2": 1.5, "PBEsol": 1.503}, "force_constant_eV_per_Å2": 16.4}, {"assignment": "C–C stretch of CH on two C", "at": "C94 C96", "share_percent": 64, "mixed_with": "bend of CH on two C (17%)", "modes": 1, "harmonic_per_cm": {"r²SCAN+rVV10": 1577, "rev-vdW-DF2": 1538, "PBEsol": 1541}, "harmonic_with_D_per_cm": 1518, "normal_intensity_km_per_mol": {"r²SCAN+rVV10": 0.1, "rev-vdW-DF2": 0.1, "PBEsol": 0.2}, "in_plane_intensity_km_per_mol": {"PBEsol": 3.2}, "bond_Å": {"r²SCAN+rVV10": 1.362, "rev-vdW-DF2": 1.369, "PBEsol": 1.368}, "force_constant_eV_per_Å2": 40.1}, {"assignment": "C–C stretch of CH on two C", "at": "C94 C96", "share_percent": 77, "mixed_with": "bend of CH on two C (21%)", "modes": 1, "harmonic_per_cm": {"r²SCAN+rVV10": 1474, "rev-vdW-DF2": 1439, "PBEsol": 1446}, "harmonic_with_D_per_cm": 1433, "normal_intensity_km_per_mol": {"r²SCAN+rVV10": 1.0, "rev-vdW-DF2": 1.1, "PBEsol": 0.9}, "in_plane_intensity_km_per_mol": {"PBEsol": 1.3}, "bond_Å": {"r²SCAN+rVV10": 1.369, "rev-vdW-DF2": 1.376, "PBEsol": 1.375}, "force_constant_eV_per_Å2": 38.8}, {"assignment": "bend of CH on two C", "at": "C93 C94 C95 C96", "share_percent": 68, "mixed_with": "C–C stretch of CH on two C (31%)", "modes": 1, "harmonic_per_cm": {"r²SCAN+rVV10": 1407, "rev-vdW-DF2": 1371, "PBEsol": 1369}, "normal_intensity_km_per_mol": {"r²SCAN+rVV10": 0.1, "rev-vdW-DF2": 0.1, "PBEsol": 0.1}, "in_plane_intensity_km_per_mol": {"PBEsol": 4.6}}, {"assignment": "bend of CH on two C", "at": "C93 C94 C95 C96", "share_percent": 72, "mixed_with": "C–C stretch of CH on two C (21%)", "modes": 1, "harmonic_per_cm": {"r²SCAN+rVV10": 1309, "rev-vdW-DF2": 1274, "PBEsol": 1272}, "normal_intensity_km_per_mol": {"r²SCAN+rVV10": 0.0, "rev-vdW-DF2": 0.0, "PBEsol": 0.0}, "in_plane_intensity_km_per_mol": {"PBEsol": 6.7}}, {"assignment": "bend of CH on two C and Si", "at": "C92", "share_percent": 46, "mixed_with": "bend of CH on two C (32%); C–C stretch of CH on two C (22%)", "modes": 1, "harmonic_per_cm": {"r²SCAN+rVV10": 1230, "rev-vdW-DF2": 1198, "PBEsol": 1191}, "harmonic_with_D_per_cm": 992, "normal_intensity_km_per_mol": {"r²SCAN+rVV10": 0.2, "rev-vdW-DF2": 0.2, "PBEsol": 0.3}, "in_plane_intensity_km_per_mol": {"PBEsol": 13}}, {"assignment": "bend of CH on two C", "at": "C93 C94 C95 C96", "share_percent": 73, "mixed_with": "C–C stretch of CH on two C (19%)", "modes": 2, "harmonic_per_cm": {"r²SCAN+rVV10": 1103, "rev-vdW-DF2": 1072, "PBEsol": 1059}, "range_per_cm": [1101, 1130], "normal_intensity_km_per_mol": {"r²SCAN+rVV10": 2.3, "rev-vdW-DF2": 2.3, "PBEsol": 3.3}, "in_plane_intensity_km_per_mol": {"PBEsol": 26}}, {"assignment": "C–C stretch of CH on two C", "at": "C95", "share_percent": 54, "mixed_with": "bend of CH on two C (38%)", "modes": 1, "harmonic_per_cm": {"r²SCAN+rVV10": 1049, "rev-vdW-DF2": 1025, "PBEsol": 1027}, "normal_intensity_km_per_mol": {"r²SCAN+rVV10": 0.1, "rev-vdW-DF2": 0.1, "PBEsol": 0.0}, "in_plane_intensity_km_per_mol": {"PBEsol": 13}, "bond_Å": {"r²SCAN+rVV10": 1.451, "rev-vdW-DF2": 1.456, "PBEsol": 1.45}, "force_constant_eV_per_Å2": 23.1}, {"assignment": "bend of CH on two C and Si", "at": "C92", "share_percent": 45, "mixed_with": "bend of CH on two C (28%); C–C stretch of CH on two C (15%)", "modes": 1, "harmonic_per_cm": {"r²SCAN+rVV10": 957, "rev-vdW-DF2": 927, "PBEsol": 909}, "normal_intensity_km_per_mol": {"r²SCAN+rVV10": 6.9, "rev-vdW-DF2": 8.5, "PBEsol": 3.2}, "in_plane_intensity_km_per_mol": {"PBEsol": 100}}, {"assignment": "bend of CH on two C", "at": "C93 C94 C95 C96", "modes": 2, "harmonic_per_cm": {"r²SCAN+rVV10": 931, "rev-vdW-DF2": 897, "PBEsol": 894}, "range_per_cm": [922, 943], "normal_intensity_km_per_mol": {"r²SCAN+rVV10": 7.6, "rev-vdW-DF2": 4.2, "PBEsol": 7.0}, "in_plane_intensity_km_per_mol": {"PBEsol": 110}}, {"assignment": "skeletal bend at CH on two C and Si", "at": "C92", "share_percent": 49, "mixed_with": "skeletal bend at CH on two C (21%)", "modes": 1, "harmonic_per_cm": {"r²SCAN+rVV10": 843, "rev-vdW-DF2": 817, "PBEsol": 814}, "normal_intensity_km_per_mol": {"r²SCAN+rVV10": 0.2, "rev-vdW-DF2": 0.1, "PBEsol": 0.1}, "in_plane_intensity_km_per_mol": {"PBEsol": 0.2}}, {"assignment": "skeletal bend at CH on two C", "at": "C93 C94 C95", "share_percent": 75, "modes": 1, "harmonic_per_cm": {"r²SCAN+rVV10": 832, "rev-vdW-DF2": 807, "PBEsol": 803}, "normal_intensity_km_per_mol": {"r²SCAN+rVV10": 0.2, "rev-vdW-DF2": 0.2, "PBEsol": 0.1}, "in_plane_intensity_km_per_mol": {"PBEsol": 0.9}}, {"assignment": "bend of CH on two C", "at": "C93 C94 C95 C96", "modes": 1, "harmonic_per_cm": {"r²SCAN+rVV10": 775, "rev-vdW-DF2": 743, "PBEsol": 742}, "normal_intensity_km_per_mol": {"r²SCAN+rVV10": 47, "rev-vdW-DF2": 41, "PBEsol": 44}, "in_plane_intensity_km_per_mol": {"PBEsol": 7.6}}, {"assignment": "bend of CH on two C", "at": "C93 C96", "modes": 1, "harmonic_per_cm": {"r²SCAN+rVV10": 718, "rev-vdW-DF2": 691, "PBEsol": 692}, "harmonic_with_D_per_cm": 554, "normal_intensity_km_per_mol": {"r²SCAN+rVV10": 1.3, "rev-vdW-DF2": 1.2, "PBEsol": 1.1}, "in_plane_intensity_km_per_mol": {"PBEsol": 0.9}}, {"assignment": "skeletal bend at CH on two C and Si", "at": "C92", "share_percent": 35, "mixed_with": "Si–C stretch of CH on two C and Si (31%); bend of CH on two C (19%)", "modes": 1, "harmonic_per_cm": {"r²SCAN+rVV10": 696, "rev-vdW-DF2": 672, "PBEsol": 676}, "normal_intensity_km_per_mol": {"r²SCAN+rVV10": 22, "rev-vdW-DF2": 22, "PBEsol": 22}, "in_plane_intensity_km_per_mol": {"PBEsol": 32}}, {"assignment": "bend of SiH on three Si", "at": "Si52 Si56", "modes": 4, "harmonic_per_cm": {"r²SCAN+rVV10": 627, "rev-vdW-DF2": 600, "PBEsol": 588}, "range_per_cm": [596, 660], "harmonic_with_D_per_cm": 461, "normal_intensity_km_per_mol": {"r²SCAN+rVV10": 0.3, "rev-vdW-DF2": 0.2, "PBEsol": 0.1}}, {"assignment": "skeletal bend at CH on two C", "at": "C93 C94 C95", "share_percent": 77, "modes": 1, "harmonic_per_cm": {"r²SCAN+rVV10": 581, "rev-vdW-DF2": 559, "PBEsol": 560}, "normal_intensity_km_per_mol": {"r²SCAN+rVV10": 0.1, "rev-vdW-DF2": 0.1, "PBEsol": 0.2}, "in_plane_intensity_km_per_mol": {"PBEsol": 49}}, {"assignment": "Si–C stretch of CH on two C and Si", "at": "C92", "share_percent": 42, "mixed_with": "motion of the slab's own bonds (39%)", "coupling_percent": 5, "modes": 1, "harmonic_per_cm": {"r²SCAN+rVV10": 458, "rev-vdW-DF2": 441, "PBEsol": 443}, "harmonic_with_D_per_cm": 429, "normal_intensity_km_per_mol": {"r²SCAN+rVV10": 8.2, "rev-vdW-DF2": 7.8, "PBEsol": 7.8}, "in_plane_intensity_km_per_mol": {"PBEsol": 21}, "bond_Å": {"r²SCAN+rVV10": 1.929, "rev-vdW-DF2": 1.942, "PBEsol": 1.936}, "force_constant_eV_per_Å2": 9.6}], "agreement": "rev-vdW-DF2's wavenumbers lie a mean 3.1% below r²SCAN+rVV10's, and it agrees on the order of 53 of 53 pairs of bands 20 to 200 cm⁻¹ apart. PBEsol's wavenumbers lie a mean 3.2% below r²SCAN+rVV10's, and it agrees on the order of 53 of 53 pairs of bands 20 to 200 cm⁻¹ apart.", "positions_Å": "Si52 4.89 3.25 13.68; Si55 -2.19 -0.55 13.71; Si56 0.53 2.23 13.69; H76 5.20 2.92 15.10; H80 0.24 2.69 15.07; C92 -2.72 -0.26 15.54; C93 -1.56 0.27 16.29; C94 -1.80 1.57 16.59; C95 -3.11 1.95 16.09; C96 -3.68 0.86 15.50; H97 -3.12 -1.23 15.86; H98 -0.68 -0.30 16.53; H99 -1.13 2.24 17.11; H100 -3.54 2.94 16.17; H101 -4.67 0.81 15.05"}, "difference_spectrum": {"about": "r²SCAN+rVV10's harmonic spectrum of the moving groups alone, after the step less before, for a field along the normal, with Gaussian lines 20 cm⁻¹ wide at half height. These are its largest peaks above 1070 cm⁻¹ that come from the bands given, each as the km/mol of one line of the same height. A band that only shifts makes a loss beside a gain, though one of the two can be too low or too weak to be listed. Gases aren't included. Nor are any groups that were held, whose intensities can change by as much or more, as an adsorbate screens or turns them.", "peaks": [{"per_cm": 3211, "gain": 1.5, "mostly": "C–H stretch of CH on two C"}, {"per_cm": 2198, "mostly": "Si–H stretch of SiH on three Si"}, {"per_cm": 2183, "mostly": "Si–H stretch of SiH on three Si"}, {"per_cm": 2158, "mostly": "Si–H stretch of SiH on three Si"}, {"per_cm": 1474, "gain": 1.0, "mostly": "C–C stretch of CH on two C"}, {"per_cm": 1101, "gain": 1.5, "mostly": "bend of CH on two C"}], "held_groups": "By PBEsol's forces in fields of ±0.1 V/Å, and with each bond as a local mode, the held bonds' stretches' summed normal intensity goes from 68 to 60 km/mol for 5 Si–H."}, "run_times": ["r²SCAN+rVV10 relaxation in VASP, after a rough warm-up in PBEsol, 2 runs (80 to 89 atoms): 353 to 1,922 s each on 32 vCPUs (AMD EPYC).", "r²SCAN+rVV10 force constants and dipole derivatives by finite differences in VASP, after a rough warm-up in PBEsol, 6 runs (80 to 89 atoms): 1,701 to 5,953 s each on 32 vCPUs (AMD EPYC, Intel Xeon).", "r²SCAN+rVV10 forces in two fields along the normal in VASP, after a rough warm-up in PBEsol, 2 runs (80 to 89 atoms): 317 to 432 s each on 32 vCPUs (AMD EPYC).", "rev-vdW-DF2 relaxation in VASP, after a rough warm-up in PBEsol, 2 runs (80 to 89 atoms): 439 to 2,305 s each on 16 vCPUs (AMD EPYC, Intel Xeon).", "rev-vdW-DF2 force constants and dipole derivatives by finite differences in VASP, after a rough warm-up in PBEsol, 4 runs (80 to 89 atoms): 1,225 to 6,343 s each on 16 vCPUs (AMD EPYC).", "rev-vdW-DF2 forces in two fields along the normal in VASP, after a rough warm-up in PBEsol, 2 runs (80 to 89 atoms): 421 to 817 s each on 16 vCPUs (AMD EPYC, Intel Xeon).", "PBEsol relaxation in VASP, after a rough warm-up in PBEsol, 2 runs (80 to 89 atoms): 270 to 920 s each on 16 vCPUs (AMD EPYC, Intel Xeon).", "PBEsol force constants and dipole derivatives by finite differences in VASP, after a rough warm-up in PBEsol, 4 runs (80 to 89 atoms): 850 to 3,834 s each on 16 vCPUs (AMD EPYC, Intel Xeon).", "PBEsol Born charges by perturbation theory in VASP, after a rough warm-up in PBEsol, 2 runs (80 to 89 atoms): 953 to 1,192 s each on 16 vCPUs (AMD EPYC, Intel Xeon).", "PBEsol forces in two fields along the normal in VASP, after a rough warm-up in PBEsol, 2 runs (80 to 89 atoms): 228 to 465 s each on 16 vCPUs (AMD EPYC)."]}